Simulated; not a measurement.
{"formula": "BaAu6Sn2", "space_group": "P4/mmm", "property": "optical response and colour of a metal", "method": {"name": "r²SCAN", "program": "dft", "known_error": "In our tests on 21 metals, its reflectance near 633 nm missed the measured one by 4 percentage points in the median, but by 19 to 28 in copper, TiN and AuAl₂, and in an earlier test by 38 in VN."}, "notes": ["The spectrum is that of independent particles, without local fields or spin–orbit coupling. The free electrons' damping isn't calculated, but taken as 0.1 eV. The transitions between bands are smeared by 0.1 eV, and their lifetimes, which would smooth peaks and dips, are left out.", "A reflectance is a flat surface's at normal incidence, and the colour is that of its mirror reflection in daylight. They and ε are means over polarisations. The film is free-standing and has that mean ε, and the sunlight is AM1.5G. The sphere is far smaller than the wavelength, and a value for a range is a mean over photon energy. The dip is the lowest clear local minimum from 390 to 750 nm, and its place is only rough.", "r²SCAN puts the filled d bands of Au too high, so any transitions from them begin too low, in a true metal by some tenths of an eV.", "The lowest plasmon is taken as the first energy at which ε₁ rises through zero with an ε₂ under 2, or under 5 if that zero is sharp. The strongest peak of energy loss can lie far higher. Over 8 eV ε₁ often grazes zero, so the plasmon can be many eV wide, and another zero could have counted. Its energy hasn't been tested against measurement."], "structure": {"cell": {"a": 4.859, "c": 8.659}, "sites": [["Ba", "1a", 0, 0, 0], ["Au", "1b", 0, 0, 0.5], ["Au", "1d", 0.5, 0.5, 0.5], ["Au", "4i", 0, 0.5, 0.3184], ["Sn", "2h", 0.5, 0.5, 0.1689]], "relaxed_in": "r²SCAN", "starting_structure": "a guess, made by putting other elements into a known structure and scaling its cell"}, "values": {"unscreened_plasma_energy_of_free_electrons_eV": 4.7, "least_unscreened_plasma_energy_over_polarisations_eV": 4.63, "polarisation_of_plasmon_and_onset": "none, as they are those of the mean ε", "lowest_plasmon_eV": 10.54, "interband_onset_eV": null, "reflectance_percent": {"450 nm": 66, "550 nm": 65, "633 nm": 61, "650 nm": 58}, "permittivity_at_633_nm": {"ε1": -2.1, "ε2": 29}, "dip_in_reflectance": {"wavelength_nm": 690, "reflectance_percent": 55}, "interband_ε2": {"0.5 eV": 39, "0.75 eV": 45, "1 eV": 33, "1.25 eV": 33, "1.5 eV": 25, "2 eV": 29, "3 eV": 8.5, "5 eV": 4.5}, "plasmonic_quality_−ε1/ε2_at_633_nm": 0.07, "colour_CIELAB": {"L*": 84, "a*": -2, "b*": -1, "C*": 3}, "sunlight_absorbed_by_an_opaque_piece_percent": 36, "daylight_through_a_10_nm_film_percent": 19, "width_of_hyperbolic_range_eV": 0.0, "absorption_of_a_small_sphere_in_water_um2_per_um3": {"400 to 700 nm": 16, "700 to 1350 nm": 5.0}, "mean_interband_ε2_from_800_to_2500_nm": 35}, "ground_state": {"method": "r²SCAN", "program": "dft", "energy_above_hull_meV_per_atom": 52, "magnetic_order": "none"}, "notes_on_the_results": {"notes": ["The free electrons' plasma energy is 4.70 eV (4.7 across c and 4.6 along c). The mean ε₁ first rises through zero at 1.78 eV, but with an ε₂ of 22 that is too damped to count as a plasmon. The lowest zero that is sharp, or has little loss, is the plasmon at 10.54 eV.", "Up to 8 eV, the mean ε₂ of the transitions between bands has a local peak of 29 at 2.0 eV. It is already over 1 at 0.3 eV, the lowest energy that is looked at, so no onset is given. A clear window, in which it stays under 1 just above the plasmon, is looked for only where the plasmon lies under 5 eV.", "At 633 nm, depending on the polarisation, it reflects 59% across c and 64% along c, a contrast of 5 points.", "The absorption of a small sphere of it in water has no strong, clear peak between 0.5 and 5 eV, but rises to 94 μm² per μm³ by 5 eV. The sphere's plasmon needs ε₁ near −3.5 and a small ε₂.", "From 6.61 eV to 7.41 eV, ε₁ is negative for one polarisation and positive for another, and that is the widest of several such stretches. But to count as hyperbolic it has to be larger in size than ε₂ in both, and no such range is 0.05 eV wide. Within that stretch it comes nearest at 7.24 eV, where ε is −0.55 + 3.6i across c and 0.26 + 4.0i along c."]}, "run_times": {"this_property": ["r²SCAN single point with independent-particle optics (9 atoms, 294 k-points, 147-point k-mesh for the optics, 142 bands, k·p interpolation between the k-points): 69 s on 4 vCPUs (AMD EPYC)."]}}